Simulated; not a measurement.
{"material": "amorphous SiO₂/largely crystalline HfO₂ with an oxide layer of 75% Sm and 25% Zr", "family": "dipole layers between amorphous silica and largely crystalline hafnia", "design": {"dopant": "Zr", "codopant": "Sm", "share": 75}, "added_cations_1e14_per_cm2": {"Sm": 5.44, "Zr": 1.81}, "method": "Learned potentials made this structure. NEP89 quenched the two films, and PET-MAD relaxed them, and then, with every mass set to 25 u, melted the middle of the stack at 5000 K, held it at 3200 K for 4.5 ps, cooled it to 1400 K in 9 ps and then to 100 K, and relaxed it. r²SCAN in our DFT code at 500 eV (PAW, Γ point, dipole correction) then relaxed it for up to 12 steps, towards 0.12 eV/Å. Atoms tagged 0 stayed where the potentials put them, and those tagged 2 moved as one body. The undoped stacks' and crystalline oxides' values were calculated beforehand in our DFT code, with the same PAW files. A threshold shift is the vacuum step of a blank, which is the same stack with a layer of HfO₂, less this stack's. The learned potential is poor for open 4f shells, so it melted Y in place of Sm, and only the DFT relaxation tells the two apart. There Sm is trivalent, with its 4f electrons held in the core, so their levels are left out of the gap.", "check_against_measurements": "This method missed its check: for six elements, differences between mean shifts were 0.32 V off, where 0.25 was allowed and predicting no change gives 0.44. That supports a large change's direction, and not its size. The other quantities are unchecked. No measured shift was compared for Sm. No measured shift was compared for Zr.", "limits": "There is no silicon channel, gate metal or fixed charge, and the layer was put at the interface by hand. The potentials have no explicit long-range electrostatics. PET-MAD's energies favour large dipoles more than r²SCAN's do, so it probably exaggerates differences between layers. The slab's free faces can set its gap. The melt's height is fixed by an assumed volume for each oxide, which the added thickness mostly repeats.", "note": "This is one small glass. Its step scatters from glass to glass by 0.6 to 1.2 V, depending on the layer, so only the mean of many is a prediction. A state's shares are as our DFT code divides it among the atoms, and another division would give other shares.", "caution": "Some of these results are doubtful; see the notes after them.", "zero_of_the_shifts": "The blank only adds HfO₂ to HfO₂, which should shift nothing, yet its vacuum step lies 0.26 ± 0.05 V from that of the stack with no layer, for an unknown cause. So the zero of these shifts is unsure by about that much, and those from the blank were mostly more negative than the measured ones.", "threshold_shift_of_all_cells_V": {"mean": -0.406, "standard_error": 0.067, "cells": 128, "mean_from_the_stack_with_no_layer": -0.142}, "r2SCAN": {"vacuum_step_hafnia_less_silica_eV": -1.31, "slab_gap_eV": 3.833, "highest_filled_state_shares": {"O": 0.95, "Si": 0.03, "Hf": 0.0, "Zr": 0.0, "Sm": 0.02}, "lowest_empty_state_shares": {"O": 0.41, "Si": 0.0, "Hf": 0.34, "Zr": 0.23, "Sm": 0.02}, "threshold_shift_V": -0.551, "largest_force_left_eV_per_angstrom": 0.064, "dopants": {"Sm": {"effective_coordination_number": 5.65, "oxygen_bond_angstrom": 2.34, "share_of_its_oxygens_on_Si": 0.34, "share_of_its_oxygens_on_Hf": 0.66}, "Zr": {"effective_coordination_number": 5.92, "oxygen_bond_angstrom": 2.116, "share_of_its_oxygens_on_Si": 0.15, "share_of_its_oxygens_on_Hf": 0.77}}, "Si_O_Si_bridges": 44, "oxygens_on_one_Si": 8, "O_O_bonds": 0}, "structure_from_the_learned_potentials": {"cell_angstrom": [10.5, 10.5, 29.0], "elements": "O O O O Si O Si O O O O O Si O O Si Si Si O Si Si O O O Si O Si O O Si O O O Si O O O O O Si Si O O Si O O O O O Si Si O O O O O O Si Si O Si O O O Si Si O O Si O O Si O Hf Hf O O O O O O O O O O O O Hf O O Hf Hf O O O Hf Hf O O Hf O Hf Hf O Hf Hf Hf Hf O O Hf O Hf O O O O O O O O O O Hf O O O O Hf Hf Hf Hf O O O O Hf O Hf O O Hf O O O Zr O O Sm Sm O Zr O O Sm O Sm O O O Sm Sm O O O", "tags": "010011110010000101000110111100010010000011101100100010111111000110101101212112222211122112221222111211121121112222121111211121222112122222212111111111111111111111111", "positions_angstrom": [[7.958, 3.794, 7.499], [6.155, 8.885, 9.999], [5.118, 6.359, 5.199], [9.864, 5.05, 5.948], [2.961, 9.581, 9.468], [0.959, 2.786, 9.717], [3.808, 4.725, 10.535], [7.011, 10.209, 12.231], [9.252, 0.925, 7.65], [0.346, 1.408, 5.517], [5.187, 5.645, 10.463], [6.62, 9.999, 7.513], [1.799, 3.466, 8.461], [5.679, 4.941, 7.288], [5.818, 0.955, 5.34], [10.004, 7.764, 11.836], [1.825, 1.175, 6.195], [5.783, 9.302, 11.61], [1.164, 7.209, 6.406], [4.845, 2.131, 5.89], [5.746, 4.946, 5.655], [6.625, 3.849, 9.562], [9.174, 1.004, 12.753], [1.703, 10.051, 6.2], [1.067, 1.27, 10.289], [4.547, 10.316, 11.868], [8.648, 5.408, 13.016], [7.598, 5.079, 11.769], [5.318, 7.782, 7.528], [0.31, 5.913, 6.98], [3.46, 8.271, 5.854], [4.062, 3.416, 11.404], [8.858, 8.914, 8.679], [5.643, 9.071, 8.462], [2.942, 8.465, 10.631], [2.117, 8.838, 8.279], [7.311, 4.863, 5.19], [4.976, 3.59, 5.138], [1.847, 2.175, 7.483], [2.095, 8.552, 6.68], [8.952, 7.309, 9.142], [9.47, 9.258, 11.68], [8.278, 0.578, 10.166], [9.296, 1.217, 6.021], [9.958, 7.114, 10.382], [3.171, 4.099, 9.118], [4.357, 10.012, 8.78], [9.771, 6.56, 8.005], [7.587, 6.465, 9.492], [6.4, 3.652, 7.972], [5.002, 7.804, 5.928], [8.697, 2.614, 5.444], [1.058, 7.641, 12.313], [8.28, 0.032, 5.471], [0.166, 0.15, 9.597], [0.051, 2.099, 14.49], [2.752, 5.848, 11.15], [9.178, 10.484, 8.956], [8.457, 0.022, 11.7], [9.076, 6.995, 12.882], [6.719, 10.214, 5.875], [3.318, 1.574, 5.617], [5.481, 2.404, 7.4], [1.073, 1.387, 11.935], [0.204, 0.948, 13.346], [8.514, 4.124, 6.002], [2.534, 0.58, 10.062], [6.064, 8.851, 5.251], [6.781, 5.295, 10.361], [5.876, 7.935, 12.431], [1.253, 4.799, 7.712], [2.625, 7.346, 11.766], [6.242, 2.395, 22.038], [8.536, 9.351, 19.83], [7.707, 2.393, 23.43], [4.846, 5.335, 15.155], [10.098, 4.208, 20.092], [0.989, 5.896, 22.041], [0.989, 9.4, 22.038], [0.992, 2.398, 22.048], [8.965, 9.408, 21.84], [3.753, 7.649, 23.797], [4.767, 0.642, 20.199], [10.066, 7.594, 20.268], [1.923, 9.288, 18.174], [6.559, 4.141, 23.86], [3.716, 9.41, 21.841], [3.282, 5.655, 16.199], [2.009, 3.904, 16.518], [3.751, 4.147, 23.807], [5.129, 7.644, 22.331], [7.712, 5.892, 23.429], [4.77, 9.479, 18.09], [1.314, 7.648, 23.85], [8.967, 2.396, 21.848], [5.123, 0.646, 22.33], [6.146, 4.16, 18.523], [10.144, 0.558, 20.124], [3.546, 7.632, 15.843], [10.373, 0.648, 22.332], [2.288, 7.618, 20.069], [8.709, 6.128, 16.17], [0.854, 7.641, 18.686], [6.564, 7.643, 23.856], [3.439, 5.9, 19.71], [3.543, 9.437, 19.609], [7.712, 9.397, 23.427], [3.63, 2.427, 19.734], [7.639, 0.737, 19.788], [10.338, 2.395, 18.17], [2.461, 5.896, 23.427], [6.239, 9.395, 22.041], [2.46, 2.397, 23.435], [8.999, 4.147, 23.804], [0.878, 10.105, 13.882], [1.308, 0.645, 23.859], [7.52, 4.171, 20.021], [2.487, 2.987, 13.728], [9.868, 9.137, 18.304], [2.05, 6.11, 18.027], [8.998, 0.645, 23.805], [4.763, 7.616, 20.067], [4.865, 4.23, 20.206], [8.686, 5.882, 19.756], [6.556, 0.646, 23.856], [2.371, 0.976, 19.239], [3.75, 0.648, 23.803], [1.311, 4.149, 23.862], [10.376, 7.648, 22.328], [0.632, 0.397, 18.347], [8.656, 9.354, 16.477], [10.375, 4.145, 22.336], [9.936, 7.74, 15.88], [8.966, 5.898, 21.844], [9.004, 7.649, 23.797], [3.719, 5.893, 21.844], [2.46, 9.4, 23.425], [3.716, 2.4, 21.849], [5.124, 4.142, 22.335], [1.711, 5.909, 14.875], [6.24, 5.891, 22.045], [0.761, 4.317, 18.007], [2.352, 4.018, 19.44], [7.242, 7.742, 16.026], [9.99, 6.065, 18.154], [1.047, 3.994, 14.457], [10.18, 0.314, 16.551], [7.584, 2.711, 17.924], [1.664, 8.1, 14.612], [5.326, 7.246, 14.347], [7.895, 5.418, 14.476], [8.791, 2.466, 19.692], [3.334, 7.613, 13.179], [7.434, 9.348, 18.082], [9.07, 2.162, 16.154], [7.449, 5.673, 17.841], [6.216, 0.718, 18.048], [9.876, 4.341, 16.238], [7.564, 0.511, 16.087], [10.002, 4.545, 13.131], [3.436, 1.658, 12.268], [6.023, 7.632, 18.111], [7.532, 7.551, 19.858], [4.9, 2.573, 18.166], [4.682, 5.676, 18.048]]}, "structure_after_r2SCAN": {"cell_angstrom": [10.5, 10.5, 29.0], "elements": "O O O O Si O Si O O O O O Si O O Si Si Si O Si Si O O O Si O Si O O Si O O O Si O O O O O Si Si O O Si O O O O O Si Si O O O O O O Si Si O Si O O O Si Si O O Si O O Si O Hf Hf O O O O O O O O O O O O Hf O O Hf Hf O O O Hf Hf O O Hf O Hf Hf O Hf Hf Hf Hf O O Hf O Hf O O O O O O O O O O Hf O O O O Hf Hf Hf Hf O O O O Hf O Hf O O Hf O O O Zr O O Sm Sm O Zr O O Sm O Sm O O O Sm Sm O O O", "tags": "010011110010000101000110111100010010000011101100100010111111000110101101212112222211122112221222111211121121112222121111211121222112122222212111111111111111111111111", "positions_angstrom": [[7.958, 3.794, 7.499], [6.2, 8.887, 9.967], [5.118, 6.359, 5.199], [9.864, 5.05, 5.948], [2.96, 9.58, 9.468], [0.964, 2.786, 9.716], [3.786, 4.77, 10.452], [7.045, 10.01, 12.263], [9.252, 0.925, 7.65], [0.346, 1.408, 5.517], [5.079, 5.765, 10.233], [6.62, 9.999, 7.513], [1.799, 3.466, 8.461], [5.679, 4.941, 7.288], [5.818, 0.955, 5.34], [9.949, 7.689, 11.835], [1.825, 1.175, 6.195], [5.778, 9.21, 11.576], [1.164, 7.209, 6.406], [4.845, 2.131, 5.89], [5.746, 4.946, 5.655], [6.568, 3.88, 9.548], [9.116, 0.858, 12.881], [1.703, 10.051, 6.2], [1.044, 1.256, 10.26], [4.588, 10.271, 11.816], [8.442, 5.39, 12.854], [7.42, 5.214, 11.602], [5.318, 7.782, 7.528], [0.31, 5.913, 6.98], [3.46, 8.271, 5.854], [4.184, 3.564, 11.41], [8.858, 8.914, 8.679], [5.643, 9.071, 8.462], [2.895, 8.461, 10.625], [2.117, 8.838, 8.279], [7.311, 4.863, 5.19], [4.976, 3.59, 5.138], [1.847, 2.175, 7.483], [2.095, 8.552, 6.68], [8.897, 7.307, 9.093], [9.531, 9.219, 11.677], [8.314, 0.554, 10.218], [9.296, 1.217, 6.021], [9.779, 7.016, 10.406], [3.186, 4.044, 9.09], [4.357, 10.012, 8.78], [9.771, 6.56, 8.005], [7.486, 6.508, 9.289], [6.4, 3.652, 7.972], [5.002, 7.804, 5.928], [8.697, 2.614, 5.444], [1.001, 7.564, 12.27], [8.28, 0.032, 5.471], [0.184, 0.128, 9.542], [0.026, 2.056, 14.436], [2.664, 5.828, 11.044], [9.176, 10.48, 8.956], [8.457, -0.072, 11.728], [9.014, 6.945, 12.912], [6.719, 10.214, 5.875], [3.318, 1.574, 5.617], [5.481, 2.404, 7.4], [0.957, 1.364, 11.886], [0.214, 0.889, 13.334], [8.514, 4.124, 6.002], [2.528, 0.585, 10.061], [6.064, 8.851, 5.251], [6.662, 5.4, 10.185], [5.815, 7.778, 12.263], [1.253, 4.799, 7.712], [2.55, 7.306, 11.708], [5.532, 2.333, 21.629], [7.812, 9.272, 19.432], [6.996, 2.33, 23.022], [4.641, 4.728, 15.223], [9.433, 4.098, 19.707], [0.278, 5.833, 21.632], [0.279, 9.337, 21.629], [0.281, 2.336, 21.639], [8.254, 9.346, 21.431], [3.043, 7.587, 23.388], [4.075, 0.588, 19.797], [9.38, 7.54, 19.831], [1.247, 9.215, 17.58], [5.849, 4.078, 23.451], [3.006, 9.347, 21.433], [2.999, 5.284, 16.02], [1.573, 3.744, 16.301], [3.041, 4.085, 23.399], [4.419, 7.581, 21.922], [7.001, 5.83, 23.021], [4.014, 9.476, 17.645], [0.604, 7.586, 23.441], [8.257, 2.334, 21.44], [4.413, 0.583, 21.921], [5.53, 4.069, 18.112], [9.484, 0.57, 19.722], [3.666, 7.265, 15.748], [9.663, 0.586, 21.924], [1.566, 7.642, 19.587], [8.304, 6.043, 15.971], [0.127, 7.596, 18.166], [5.854, 7.581, 23.447], [2.724, 5.901, 19.363], [2.816, 9.417, 19.176], [7.001, 9.335, 23.018], [2.986, 2.365, 19.341], [6.96, 0.667, 19.341], [9.707, 2.328, 17.721], [1.751, 5.833, 23.018], [5.528, 9.332, 21.632], [1.75, 2.334, 23.026], [8.289, 4.085, 23.395], [1.028, 10.12, 13.836], [0.597, 0.583, 23.45], [6.859, 4.08, 19.627], [2.334, 3.103, 13.545], [9.194, 9.186, 17.965], [1.425, 6.049, 17.627], [8.288, 0.582, 23.396], [4.049, 7.577, 19.654], [4.215, 4.1, 19.834], [7.981, 5.823, 19.389], [5.846, 0.583, 23.447], [1.711, 0.871, 18.833], [3.039, 0.586, 23.395], [0.6, 4.087, 23.453], [9.666, 7.586, 21.919], [-0.03, 0.36, 17.915], [8.064, 9.288, 16.088], [9.665, 4.082, 21.927], [9.573, 7.636, 15.924], [8.256, 5.836, 21.435], [8.293, 7.587, 23.388], [3.008, 5.831, 21.435], [1.75, 9.338, 23.016], [3.006, 2.338, 21.44], [4.413, 4.079, 21.926], [1.537, 5.851, 14.675], [5.53, 5.829, 21.636], [0.186, 4.221, 17.703], [1.689, 3.969, 19.137], [6.873, 7.607, 15.56], [9.36, 5.899, 17.861], [0.783, 3.976, 14.236], [9.558, 0.226, 16.083], [6.981, 2.665, 17.471], [1.745, 8.094, 14.687], [5.32, 6.641, 14.052], [7.506, 5.316, 14.197], [8.151, 2.38, 19.27], [3.299, 7.491, 13.108], [6.774, 9.248, 17.618], [8.494, 2.129, 15.571], [6.849, 5.602, 17.448], [5.553, 0.683, 17.518], [9.494, 4.337, 15.852], [6.954, 0.406, 15.615], [9.702, 4.411, 12.922], [3.471, 1.713, 12.212], [5.243, 7.567, 17.558], [6.837, 7.482, 19.466], [4.21, 2.553, 17.744], [4.045, 5.542, 17.826]]}, "notes_on_the_results": {"known_limit": "Where our DFT code holds a lanthanide's 4f shell in the core, it uses pslibrary's PAW files with an added f projector. That projector was set by agreement with VASP, so a repeat in VASP isn't wholly independent. "}, "run_times": ["melt and quench of 2 cells with the learned potential PET-MAD, 64 runs (165 atoms): 2,221 to 6,675 s each on 4 vCPUs (AMD EPYC, Intel Xeon).", "r²SCAN relaxation in our DFT code, 128 runs (165 atoms): 161 to 1,222 s each on 16 vCPUs (AMD EPYC, Intel Xeon).", "HSE06 single point in our DFT code, 4 runs (165 atoms): 526 to 1,057 s each on 16 vCPUs (AMD EPYC, Intel Xeon)."]}